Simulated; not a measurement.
{"formula": "BaGeV2O8", "space_group": "C2/m", "property": "large polarons", "method": {"name": "r²SCAN, by Fröhlich's model and Feynman's solution of it, from the band masses, the Born charges and the vibrations at Γ", "program": "dft", "known_error": "In our tests on six simple semiconductors and halides, the electrons' coupling lay within 20% of the value that follows from measurements in five (listed by Devreese, arXiv:cond-mat/0004497) and was half of it in CuCl (whose measured phonon we took from memory), and holes, edges of d or f bands and compounds of Pb, Bi or Po weren't tested."}, "notes": ["Masses are in electron masses, at the polar phonons' energy from each band edge, and α is the Fröhlich coupling. The model leaves out short-range forces, which can trap a carrier whatever its α.", "Here k is in the reciprocal vectors of the cell that is given.", "The remaining notes are on the crystal's structure and ground state.", "In our tests on thirteen oxides of pentavalent V, the gap in r²SCAN was from 13% narrower than the measured one to 30% wider, and more often wider."], "structure": {"cell": {"a": 8.5, "b": 5.482, "c": 7.571, "beta": 94.2}, "sites": [["Ba", "2a", 0, 0, 0], ["Ge", "2c", 0, 0, 0.5], ["V", "4i", 0.3715, 0, 0.7001], ["O", "4i", 0.2184, 0, 0.5456], ["O", "4i", 0.3163, 0, 0.9055], ["O", "8j", 0.0156, 0.2366, 0.3216]], "relaxed_in": "r²SCAN", "starting_structure": "a calculated one, made by putting other elements into a structure from the Materials Project or the Crystallography Open Database and relaxing it with the learned potential PET-OMat"}, "values": {"electron_frohlich_coupling": 6.89, "electron_polaron_binding_meV": null, "electron_polaron_mass_m_e": null, "hole_frohlich_coupling": 5.75, "hole_polaron_binding_meV": null, "hole_polaron_mass_m_e": null, "mean_longitudinal_polar_phonon_meV": 51}, "ground_state": {"method": "r²SCAN", "program": "dft", "energy_above_hull_meV_per_atom": 0, "magnetic_order": "none"}, "notes_on_the_results": {"notes": ["ε∞ is 3.57 and ε₀ is 10.5, and 1/ε∞ − 1/ε₀, as a mean over directions, is 0.183. The longitudinal polar modes that screen most lie between 9 and 123 meV. One mean stands for them only roughly.", "Electrons, at a point near k = (0, 0.63, 0): the conductivity mass is 3.6, and α uses ⟨√m⟩² = 4.6. Summed over the polar modes, α is 6.89, and with a mean phonon of 51 meV the length √(ħ/2mω) is 4.0 Å. The polaron is bound by 408 meV, and its mass is 110. With the band's anisotropy, the coupling adds to the polaron's mass, to first order, as α = 9.71 would in a round band. By direction and band, the masses run from about 1.5 to 39 or more, so one mass stands for them only roughly. The polaron's binding and mass count as no value, since so strongly coupled a carrier may well trap itself and hop, which a large polaron's model doesn't describe. Many carriers would lie further from the edge than the band was followed, so the conductivity mass and the polaron's mass are rough.", "Holes, at the zone-boundary point k = (0, 0, 0.5): the conductivity mass is 2.7, and α uses ⟨√m⟩² = 3.2. Summed over the polar modes, α is 5.75, and with a mean phonon of 51 meV the length √(ħ/2mω) is 4.8 Å. The polaron is bound by 327 meV, and its mass is 31. With the band's anisotropy, the coupling adds to the polaron's mass, to first order, as α = 8.10 would in a round band. By direction and band, the masses run from about 1.1 to 22 or more, so one mass stands for them only roughly. The polaron's binding and mass count as no value, since so strongly coupled a carrier may well trap itself and hop, which a large polaron's model doesn't describe.", "Each band within 0.12 eV of an edge is calculated out to 0.4 Å⁻¹ from it, and interpolated smoothly between the calculated directions. The conductivity mass is from the carriers' mean squared speed in those bands, by Boltzmann's weights. Their kT is set to two fifths of the phonons' energy, so that a parabolic band's current would be carried at that energy.", "For the coupling and the range of masses, a band is taken as a parabola in each direction, which understates α and the polaron's mass where it flattens further out. Where it doesn't reach the phonons' energy, the parabola is fitted where it comes nearest to that, and is rough. In the coupling, a split-off band counts by its Boltzmann factor at 300 K, or is left out if it's over 0.04 eV away and flat in some direction. A polaron's mass is the conductivity mass times the factor that Feynman's whole solution gives for the ellipsoid that best fits its band."]}, "run_times": {"this_property": ["r²SCAN DFPT Γ-point phonons, permittivity and Born charges with their ground state (12 atoms, 63 k-points, further k-points of its own for the field's response): 23 s on 16 vCPUs (AMD EPYC).", "r²SCAN single point with band energies, 2 runs (12 atoms, 63 k-points): 9 s (bands at 105 k-points) and 11 s (bands at 196 k-points) on 16 vCPUs (Intel Xeon).", "Together these used 11 vCPU-minutes."]}}